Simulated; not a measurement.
{"formula": "Y6BiS4", "space_group": "Cmcm", "property": "relaxed structure and formation energy", "method": {"name": "r²SCAN", "program": "dft", "known_error": "On compounds other than oxides and halides in our tests, it missed measured formation enthalpies by 0.06 eV per atom and volumes by 1.6% on average. Its competing phases and elements may have used any of our builds. Put on one zero, their energies agreed within 0.13 meV per atom in nine of ten, but about one magnetic run in fifty ended in another state."}, "notes": ["A learned potential took the relaxation's first steps, and DFT finished it. No distortion of lower symmetry was looked for, except any that an order of spins or orbitals brings, so the crystal may be unstable against one.", "The values with spin–orbit coupling rest on a further run, with no atom moved. All the others leave it out.", "The hull is built from a list of measured and predicted phases of these elements, in the same method. Most of those were relaxed by a learned potential and then loosely by DFT, which in a few left the potential's cell as it was.", "In our tests the cohesive energies of 22 transition metals missed by 0.4 eV per atom on average, and a compound carries its elements' errors in proportion.", "Without spin–orbit coupling, which lowers free atoms of Tl, Pb, Bi and Po, the cohesive energy is too high.", "The states at the Fermi level are averaged over about 0.1 eV.", "A label such as Y1 counts that element's sites, in the structure's order.", "The formation energy is relative to hcp Y (ferromagnetic in r²SCAN, unlike the real metal; the moments lower that metal by about 40 meV per Y atom), rhombohedral Bi and orthorhombic S₈.", "Our list of phases has no other structure of this formula, so none was compared."], "structure": {"cell": {"a": 4.015, "b": 12.906, "c": 20.088}, "sites": [["Y", "4a", 0, 0, 0], ["Y", "4c", 0, 0.152, 0.25], ["Y", "8f", 0, 0.2715, 0.587], ["Y", "8f", 0, 0.459, 0.1577], ["Bi", "4c", 0, 0.835, 0.25], ["S", "8f", 0, 0.0925, 0.1214], ["S", "8f", 0, 0.3609, 0.038]], "relaxed_in": "r²SCAN", "before_relaxation": {"source": "a calculated one from the Alexandria database", "space_group": "Cmcm", "cell": {"a": 4.028, "b": 12.933, "c": 20.16}, "sites": [["Y", "4a", 0, 0, 0], ["Y", "4c", 0, 0.1516, 0.25], ["Y", "8f", 0, 0.2716, 0.5857], ["Y", "8f", 0, 0.4603, 0.157], ["Bi", "4c", 0, 0.8363, 0.25], ["S", "8f", 0, 0.0936, 0.1215], ["S", "8f", 0, 0.3613, 0.0383]]}}, "values": {"formation_energy_eV_per_atom": -1.85, "energy_above_hull_meV_per_atom": 11, "cohesive_energy_eV_per_atom": 5.38, "band_gap_eV": 0.0, "states_at_fermi_level_per_eV_per_atom": 0.64, "unenhanced_sommerfeld_coefficient_mJ_per_K2_per_mol_of_atoms": 1.51, "density_g_per_cm3": 5.56, "volume_Å3_per_atom": 23.66, "magnetic_order": "none", "formation_energy_with_spin_orbit_eV_per_atom": -1.844, "band_gap_with_spin_orbit_eV": 0.0, "states_at_fermi_level_with_spin_orbit_per_eV_per_atom": 0.64, "dimensions_of_bonding": 3, "is_polar": false, "nearest_neighbours_Å": {"Y–S": 2.69, "Y–Bi": 3.1}, "neighbours": {"Y1": "6 S (2 at 2.72 and 4 at 2.80 Å) [YS₆ octahedron]", "Y2": "2 S at 2.69 Å (147° apart), 2 Bi at 3.10 Å and 4 Y at 3.70 Å", "Y3": "5 S (3 at 2.76 and 2 at 2.81 Å) and 1 Bi at 3.55 Å [YS₅ square pyramid]", "Y4": "3 S (1 at 2.72 and 2 at 2.74 Å), 2 Bi at 3.17 Å and 8 Y at 3.70 to 3.86 Å", "Bi": "8 Y (2 at 3.10, 4 at 3.17 and 2 at 3.55 Å) [1 more Y at 4.09 Å]", "S1": "6 Y at 2.69 to 2.76 Å", "S2": "6 Y at 2.72 to 2.81 Å"}, "lowest_mixture_of_other_formulas": [{"formula": "Y6S5", "space_group": "C2/m", "share_of_atoms": 0.8, "formation_energy_eV_per_atom": -2.068, "structure_is_from": "Alexandria"}, {"formula": "YBi", "space_group": "Fm-3m", "share_of_atoms": 0.127, "formation_energy_eV_per_atom": -1.128, "structure_is_from": "the Materials Project"}, {"formula": "Y5Bi3", "space_group": "Pnma", "share_of_atoms": 0.073, "formation_energy_eV_per_atom": -0.866, "structure_is_from": "the Materials Project"}], "energy_above_that_mixture_meV_per_atom": 11}, "notes_on_the_results": {"notes": ["Through its 2 to 6 S, each Y shares edges with 0 to 12 Y, and corners with 6 to 10 Y (Y–S–Y 86 to 179°). That count leaves out Bi.", "The relaxed crystal is itself among the listed phases, one from Alexandria.", "No lower state came from starting with parallel or opposed spins."]}, "run_times": {"relaxation_and_ground_state": ["The learned potential PET-MAD, first guess at the structure, which DFT may not use (22 atoms): 13 s on 4 vCPUs (AMD EPYC).", "r²SCAN single point (22 atoms, 24 k-points, spin-polarised): 56 s on 4 vCPUs (AMD EPYC).", "r²SCAN single point, 12 runs: from 9 s (22 atoms, 96 k-points, light settings) to 82 s (44 atoms, 48 k-points, spin-polarised, light settings) on 16 vCPUs (AMD EPYC), summing to 6.0 min.", "r²SCAN relaxation (22 atoms, 80 k-points, 6 steps): 28 s on 16 vCPUs (AMD EPYC).", "r²SCAN single point with band energies (22 atoms, 80 k-points, bands at 112 k-points): 32 s on 16 vCPUs (AMD EPYC).", "r²SCAN single point with density of states (22 atoms, 54 k-points, 432-point k-mesh for the density of states): 25 s on 16 vCPUs (AMD EPYC).", "r²SCAN+SOC single point with density of states (22 atoms, 54 k-points, 432-point k-mesh for the density of states): 73 s on 16 vCPUs (AMD EPYC).", "Together these used 2.4 vCPU-hours."]}}